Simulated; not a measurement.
{"formula": "Mg5Rh6Sn", "space_group": "Cmmm", "property": "Bader charges", "method": {"name": "r²SCAN, with Bader's analysis of the density", "program": "our DFT code", "known_error": "In our tests on over 100 crystals, our DFT code's and VASP's mean charges of an element differed by 0.01 e in the median, and by about 0.3 e at most, in perchlorates, where our DFT code's match a calculation with all the electrons."}, "notes": ["Sites are numbered by element in the order of the structure's list, and are given only where an element's atoms differ by 0.05 e or more.", "A Bader charge is not an oxidation state: in a salt it's usually smaller, and in an alloy it also counts how the atoms share the space.", "Our own script averages the atoms' charges, and gives any maximum of the density on a bond between two like atoms of a non-metal or metalloid to those atoms.", "Electrons between the atoms, as in an electride, count as an atom's unless the density has a maximum there.", "The values leave out spin–orbit coupling."], "structure": {"cell": {"a": 4.401, "b": 13.174, "c": 6.207}, "sites": [["Mg", "2a", 0, 0, 0], ["Mg", "4i", 0, 0.3339, 0], ["Mg", "4j", 0, 0.33, 0.5], ["Rh", "4l", 0, 0.5, 0.2514], ["Rh", "8n", 0, 0.1659, 0.249], ["Sn", "2d", 0, 0, 0.5]], "relaxed_in": "r²SCAN", "starting_structure": "a calculated one from the Alexandria database"}, "values": {"mean_charges_e": {"Mg": 1.59, "Rh": -1.42, "Sn": 0.56}, "charges_of_unlike_sites_e": {"Rh1": -1.31, "Rh2": -1.47}, "mean_basin_volumes_Å3": {"Mg": 5.1, "Rh": 23.1, "Sn": 15.9}}, "ground_state": {"method": "r²SCAN", "program": "our DFT code", "energy_above_hull_meV_per_atom": 0, "magnetic_order": "none"}, "run_times": {"this_property": ["Our DFT code, r²SCAN single point with Bader charges (12 atoms, 480 k-points): 42 s on 4 vCPUs (AMD EPYC)."]}}